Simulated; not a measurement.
{"formula": "HfZrAl2", "space_group": "P4/mmm", "property": "orbital make-up of the electronic states", "method": {"name": "r²SCAN, with Löwdin's projections of the states", "program": "our DFT code", "known_error": "In our tests on 61 crystals, our DFT code and VASP agreed within 0.05 eV on a centre and 1 point on a share nine times in ten, but another choice of orbitals often changes a share by 10 to 60% of itself, and typically moves a centre by 0.1 eV, or by 0.3 for an early metal's d and 0.7 for a metal's p."}, "notes": ["Our DFT code projects the states on free atoms' orbitals, made orthogonal by Löwdin's method, and our own script averages over energy, so counts and shares are approximate.", "A shell's centre is the mean energy of the middle 80% of its filled states, over all its element's atoms, and its marks are the means around their 10% and 90% points. Its count includes its share of the bonds, so a formally empty shell has one too.", "Energies are from the Fermi level, and states are counted down to −17 eV. A shell may have gaps between its marks, so its centre is a mean and needn't be a level. Weight in a distant band can pull a mark far out, and the centre too.", "Densities of states are of both spins, and are converged to about 5%, except beside narrow peaks and in dips. Those at the Fermi level are averaged over about 0.1 eV, so beside a steep edge they take in its tail.", "The rest of the states lies in shells that aren't named, such as most elements' outer s, or in no orbital, as between the atoms. Most metals' empty p shells aren't projected on, so their neighbours' counts and shares take in part of that weight.", "These states are calculated without spin–orbit coupling, which would split Hf 5d."], "structure": {"cell": {"a": 3.011, "c": 8.343}, "sites": [["Hf", "1a", 0, 0, 0], ["Zr", "1b", 0, 0, 0.5], ["Al", "2h", 0.5, 0.5, 0.2469]], "relaxed_in": "r²SCAN", "starting_structure": "a calculated one from the Alexandria database"}, "values": {"filled_shells": {"Hf 5d": {"electrons_per_atom": 3.2, "centre_eV": -1.95, "lower_mark_eV": -5.1, "upper_mark_eV": -0.3}, "Zr 4d": {"electrons_per_atom": 3.2, "centre_eV": -1.74, "lower_mark_eV": -4.6, "upper_mark_eV": -0.3}, "Al 3p": {"electrons_per_atom": 2.2, "centre_eV": -2.8, "lower_mark_eV": -6.2, "upper_mark_eV": -0.7}}, "states_at_the_fermi_level_per_eV_per_atom": 0.66, "mean_states_per_eV_per_atom_in_ranges_from_the_fermi_level": {"−1.5 to 0 eV": 0.68, "−0.3 to 0 eV": 0.79, "0 to 0.3 eV": 0.6, "0 to 1.5 eV": 0.5}, "shares_at_the_fermi_level_percent": {"Zr 4d": 39, "Hf 5d": 35, "Al 3p": 19, "the rest": 8}, "states_at_the_fermi_level_per_eV_per_atom_of_its_element": {"Hf 5d": 0.93, "Zr 4d": 1.02, "Al 3p": 0.25}}, "ground_state": {"method": "r²SCAN", "program": "our DFT code", "energy_above_hull_meV_per_atom": 83, "magnetic_order": "none"}, "notes_on_the_results": {"notes": ["Within 1.5 eV of the Fermi level the density of states, per eV and atom and averaged over about 0.1 eV, is highest (0.85) at −0.35 eV. Within 1.5 eV of the Fermi level it is lowest (0.33) at +1.00 eV.", "The remaining notes are on the crystal's structure and ground state.", "Another structure of this formula, one from Alexandria in space group Amm2, lies 50 meV per atom below the crystal."]}, "run_times": {"this_property": ["Our DFT code, r²SCAN single point with density of states (4 atoms, 720 k-points, 3,872-point k-mesh for the density of states): 37 s on 4 vCPUs (Intel Xeon)."]}}